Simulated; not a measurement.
{"formula": "K5SrNbP4", "space_group": "Cc", "property": "relaxed structure and formation energy", "method": {"name": "r²SCAN+rVV10", "program": "dft"}, "notes": ["A learned potential took the relaxation's first steps, and DFT finished it. No distortion of lower symmetry was looked for, except any that an order of spins or orbitals brings, so the crystal may be unstable against one.", "The hull is built from a list of measured and predicted phases of these elements, in the same method. Most of those were relaxed by a learned potential and then loosely by DFT, which in a few left the potential's cell as it was.", "In our tests the cohesive energies of 22 transition metals missed by 0.4 eV per atom on average, and a compound carries its elements' errors in proportion.", "A label such as K1 counts that element's sites, in the structure's order.", "Our list of phases has no other structure of this formula, so none was compared.", "The gap in r²SCAN+rVV10 is typically 20 to 30% too narrow, by our tests."], "values": {"formation_energy_eV_per_atom": -0.771, "energy_above_hull_meV_per_atom": 0, "cohesive_energy_eV_per_atom": 3.27, "band_gap_eV": 1.5, "gap_is_direct": false, "least_direct_gap_eV": 1.54, "density_g_per_cm3": 2.46, "volume_Å3_per_atom": 30.74, "magnetic_order": "none", "dimensions_of_bonding": 3, "is_polar": true, "nearest_neighbours_Å": {"Nb–P": 2.4, "Sr–P": 3.09, "K–P": 3.19}, "neighbours": {"K1": "6 P at 3.23 to 3.89 Å, 2 Nb at 3.57 and 3.90 Å and 6 K at 3.60 to 3.99 Å", "K2": "4 P at 3.19 to 3.31 Å [KP₄, with angles of 73 to 142°]", "K3 and K4": "4 P at 3.20 to 3.39 Å [KP₄, with angles of 73 to 142°]", "K5": "6 P at 3.26 to 3.54 Å and 1 Nb at 3.52 Å", "Sr": "5 P at 3.09 to 3.34 Å [distorted SrP₅ square pyramid; 1 more P at 3.94 Å]", "Nb": "4 P (1 at 2.40, 2 at 2.41 and 1 at 2.42 Å) [NbP₄ tetrahedron]", "P1": "1 Nb at 2.41 Å, 1 Sr at 3.19 Å and 7 K at 3.28 to 3.89 Å", "P2 and P3": "1 Nb at 2.40 to 2.41 Å, 1 Sr at 3.09 to 3.20 Å and 6 K at 3.19 to 3.52 Å", "P4": "1 Nb at 2.42 Å, 2 Sr at 3.17 and 3.34 Å and 5 K at 3.24 to 3.54 Å"}, "shortest_distances_of_other_pairs_Å": {"Sr–Nb": 3.5, "K–K": 3.57, "K–Sr": 3.83}, "lowest_mixture_of_other_formulas": [{"formula": "K7NbP4", "space_group": "Pmn2_1", "share_of_atoms": 0.779, "formation_energy_eV_per_atom": -0.594, "structure_is_by_analogy": true}, {"formula": "Sr5P4", "space_group": "Cmce", "share_of_atoms": 0.117, "formation_energy_eV_per_atom": -1.302, "structure_is_by_analogy": true}, {"formula": "NbP", "space_group": "I4_1md", "share_of_atoms": 0.052, "formation_energy_eV_per_atom": -1.126, "structure_is_from": "the Materials Project"}, {"formula": "SrP", "space_group": "P-62m", "share_of_atoms": 0.052, "formation_energy_eV_per_atom": -1.258, "structure_is_from": "the Materials Project"}], "energy_above_that_mixture_meV_per_atom": -32}, "structure": {"cell": {"a": 10.024, "b": 17.544, "c": 7.701, "beta": 92.95}, "sites": [["K", "4a", 0, 0.0293, 0], ["K", "4a", 0.0071, 0.3617, 0.3181], ["K", "4a", 0.2286, 0.4294, 0.7771], ["K", "4a", 0.2914, 0.0687, 0.3407], ["K", "4a", 0.2961, 0.2651, 0.4975], ["Sr", "4a", 0.2036, 0.2354, 0.0051], ["Nb", "4a", 0.004, 0.1689, 0.6059], ["P", "4a", 0.0158, 0.1731, 0.2949], ["P", "4a", 0.198, 0.106, 0.7321], ["P", "4a", 0.2998, 0.3933, 0.1792], ["P", "4a", 0.4985, 0.2016, 0.2129]], "relaxed_in": "r²SCAN+rVV10", "before_relaxation": {"source": "a guess, made by putting other elements into another crystal's structure, and relaxing or resizing it with learned potentials", "space_group": "Cc", "cell": {"a": 10.115, "b": 17.651, "c": 7.722, "beta": 92.79}, "sites": [["K", "4a", 0, 0.0301, 0], ["K", "4a", 0.0067, 0.3612, 0.3178], ["K", "4a", 0.2263, 0.4299, 0.7798], ["K", "4a", 0.2905, 0.0693, 0.341], ["K", "4a", 0.2969, 0.2655, 0.4983], ["Sr", "4a", 0.203, 0.2349, 0.0036], ["Nb", "4a", 0.0043, 0.1687, 0.6037], ["P", "4a", 0.0167, 0.173, 0.2933], ["P", "4a", 0.1967, 0.1067, 0.7318], ["P", "4a", 0.3019, 0.3925, 0.1789], ["P", "4a", 0.4993, 0.2029, 0.2129]]}}, "notes_on_the_results": {"notes": ["Through its 5 P, Sr shares edges with 2 Nb, and corners with 2 Sr (Sr–P–Sr 144°) and 1 Nb. Through its 4 P, Nb shares edges with 2 Sr, and a corner with 1 Sr. That count leaves out K.", "The formation energy is relative to bcc K, fcc Sr (ferromagnetic in r²SCAN+rVV10, unlike the real metal; the moments lower that metal by about 8 meV per Sr atom), bcc Nb and black P (measured enthalpies usually start from red P or else from white P, which lies higher).", "The relaxed crystal is itself among the listed phases, one built by analogy with a form of Na₅SrNbP₄.", "No moments survive from a start with parallel spins.", "The band gap is indirect, from a point near k = (0.13, 0, 0.48) to the zone-boundary point k = (0, 1, 0). The least direct gap lies at the zone-boundary point k = (0, 1, 0). Here k is in the reciprocal axes of the conventional cell."], "on_the_method": {"known_error": "On compounds with a large volume per atom in our tests, it missed measured formation enthalpies by 0.06 eV per atom and volumes by 1.7% on average. Its competing phases and elements may have used any of our builds. Put on one zero, their energies agreed within 0.13 meV per atom in nine of ten, but about one magnetic run in fifty ended in another state."}}, "run_times": {"relaxation_and_ground_state": ["The learned potential PET-MAD, first guess at the structure, which DFT may not use (22 atoms): 10 s on 4 vCPUs (AMD EPYC).", "r²SCAN+rVV10 single point, 2 runs (22 atoms): 10 s (16 k-points, spin-polarised) and 10 s (72 k-points) on 16 vCPUs (AMD EPYC).", "r²SCAN+rVV10 relaxation (22 atoms, 16 k-points, 5 steps): 12 s on 16 vCPUs (AMD EPYC).", "r²SCAN+rVV10 single point with band energies, 3 runs (22 atoms, 16 k-points): from 13 s (bands at 34 k-points) to 16 s (bands at 46 k-points) on 16 vCPUs (AMD EPYC), summing to 43 s.", "Together these used 21 vCPU-minutes."]}}